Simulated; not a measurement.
{"series": "recombinative desorption, as the cover of the other sites changes (reaction: Cl* + H* → HCl(g); crystal: Si; face: (001)-2×1; a guest atom: with one P atom in the nearest like top site that isn't bonded to the site; at the two atoms of one dimer (Si–Cl and Si–H))", "what_changes": "the cover of the other sites", "about": "These values are gathered from the members' own records, and the series may have further members that aren't given here. A pair of members is compared in the methods that have both. The methods disagree on it if two put it in opposite orders, each by more than any stated margin, and it's otherwise too close to tell if one is within that margin. Signs are counted likewise. A percentage is null where the mean size is within the margin. Agreement between methods doesn't show that they're right.", "quantities": [{"quantity": "the largest rise on the whole way from the reactants to the products, any desorption included, in eV", "methods_and_checks": ["Plane-wave PAW DFT on slabs in the DFT code, with no zero-point terms. A learned potential proposed the structures, r²SCAN+rVV10 converged them, and any other method is a single point on those. This sort of step missed our check against measurements. Against 6 measured barriers to the desorption of H₂ from Si, Ge and diamond, and of HCl and HBr from Ge, with zero-point terms added and the lowest of our mechanisms for each, r²SCAN+rVV10 was off by 0.33 eV on average (15% of their mean size), and too high in 4. On the same structures the error was 0.34 eV (15%) in HSE06-D3(BJ), 0.43 eV (19%) in rev-vdW-DF2, 0.49 eV (21%) in RPBE. Of 8 differences over 0.3 eV between those cases, r²SCAN+rVV10 had the right sign in 8, and was off by 0.63 eV (39%) on average. Most of the references rest on desorption peaks with an assumed prefactor, and are uncertain by about 15%. The largest misses, on diamond, are each for one mechanism. RPBE has no dispersion term, so can put a state that dispersion binds, as it does a large adsorbed molecule, far too high. The methods' agreement is therefore also counted without it."], "members": [{"member": "H", "note": "No saddle was found. Its own record lists a doubt. In one of its states a bare dimer is flat, and the methods disagree on what that costs.", "r²SCAN+rVV10": 3.04, "HSE06-D3(BJ)": 2.99, "rev-vdW-DF2": 2.79, "RPBE": 2.65}, {"member": "none", "note": "No saddle was found.", "r²SCAN+rVV10": 2.95, "HSE06-D3(BJ)": 2.88, "rev-vdW-DF2": 2.69, "RPBE": 2.38}], "agreement": {"margin": 0.03, "all methods but RPBE": {"on_each_member's_sign": {"agree": 2, "disagree": 0}, "on_each_pair's_order": {"agree": 1, "disagree": 0}}, "all methods": {"on_each_member's_sign": {"agree": 2, "disagree": 0}, "on_each_pair's_order": {"agree": 1, "disagree": 0}}, "HSE06-D3(BJ) against r²SCAN+rVV10": {"on_each_member's_sign": {"agree": 2, "disagree": 0}, "on_each_pair's_order": {"agree": 1, "disagree": 0}, "mean_difference": -0.06, "mean_absolute_difference_as_percent_of_the_mean_size": 2.0, "mean_absolute_difference_in_changes_between_members_as_percent_of_their_mean_size": 22.2}, "rev-vdW-DF2 against r²SCAN+rVV10": {"on_each_member's_sign": {"agree": 2, "disagree": 0}, "on_each_pair's_order": {"agree": 1, "disagree": 0}, "mean_difference": -0.255, "mean_absolute_difference_as_percent_of_the_mean_size": 8.5, "mean_absolute_difference_in_changes_between_members_as_percent_of_their_mean_size": 11.1}, "RPBE against r²SCAN+rVV10": {"on_each_member's_sign": {"agree": 2, "disagree": 0}, "on_each_pair's_order": {"agree": 1, "disagree": 0}, "mean_difference": -0.48, "mean_absolute_difference_as_percent_of_the_mean_size": 16.0, "mean_absolute_difference_in_changes_between_members_as_percent_of_their_mean_size": 200.0}}}, {"quantity": "the reaction energy, in eV", "methods_and_checks": ["Plane-wave PAW DFT on slabs in the DFT code, with no zero-point terms. A learned potential proposed the structures, r²SCAN+rVV10 converged them, and any other method is a single point on those. This sort of step missed our check against measurements. Against 6 measured barriers to the desorption of H₂ from Si, Ge and diamond, and of HCl and HBr from Ge, with zero-point terms added and the lowest of our mechanisms for each, r²SCAN+rVV10 was off by 0.33 eV on average (15% of their mean size), and too high in 4. On the same structures the error was 0.34 eV (15%) in HSE06-D3(BJ), 0.43 eV (19%) in rev-vdW-DF2, 0.49 eV (21%) in RPBE. Of 8 differences over 0.3 eV between those cases, r²SCAN+rVV10 had the right sign in 8, and was off by 0.63 eV (39%) on average. Most of the references rest on desorption peaks with an assumed prefactor, and are uncertain by about 15%. The largest misses, on diamond, are each for one mechanism. RPBE has no dispersion term, so can put a state that dispersion binds, as it does a large adsorbed molecule, far too high. The methods' agreement is therefore also counted without it."], "members": [{"member": "H", "note": "Its own record lists a doubt. In one of its states a bare dimer is flat, and the methods disagree on what that costs.", "r²SCAN+rVV10": 3.04, "HSE06-D3(BJ)": 2.99, "rev-vdW-DF2": 2.79, "RPBE": 2.49}, {"member": "none", "r²SCAN+rVV10": 2.95, "HSE06-D3(BJ)": 2.88, "rev-vdW-DF2": 2.69, "RPBE": 2.38}], "agreement": {"margin": 0.03, "all methods but RPBE": {"on_each_member's_sign": {"agree": 2, "disagree": 0}, "on_each_pair's_order": {"agree": 1, "disagree": 0}}, "all methods": {"on_each_member's_sign": {"agree": 2, "disagree": 0}, "on_each_pair's_order": {"agree": 1, "disagree": 0}}, "HSE06-D3(BJ) against r²SCAN+rVV10": {"on_each_member's_sign": {"agree": 2, "disagree": 0}, "on_each_pair's_order": {"agree": 1, "disagree": 0}, "mean_difference": -0.06, "mean_absolute_difference_as_percent_of_the_mean_size": 2.0, "mean_absolute_difference_in_changes_between_members_as_percent_of_their_mean_size": 22.2}, "rev-vdW-DF2 against r²SCAN+rVV10": {"on_each_member's_sign": {"agree": 2, "disagree": 0}, "on_each_pair's_order": {"agree": 1, "disagree": 0}, "mean_difference": -0.255, "mean_absolute_difference_as_percent_of_the_mean_size": 8.5, "mean_absolute_difference_in_changes_between_members_as_percent_of_their_mean_size": 11.1}, "RPBE against r²SCAN+rVV10": {"on_each_member's_sign": {"agree": 2, "disagree": 0}, "on_each_pair's_order": {"agree": 1, "disagree": 0}, "mean_difference": -0.56, "mean_absolute_difference_as_percent_of_the_mean_size": 18.7, "mean_absolute_difference_in_changes_between_members_as_percent_of_their_mean_size": 22.2}}}]}